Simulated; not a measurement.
{"formula": "Lu3AlC", "space_group": "Pm-3m", "property": "optical response and colour of a metal", "method": {"name": "r²SCAN", "program": "dft", "known_error": "In our tests on 21 metals, its reflectance near 633 nm missed the measured one by 4 percentage points in the median, but by 19 to 28 in copper, TiN and AuAl₂, and in an earlier test by 38 in VN."}, "notes": ["The spectrum is that of independent particles, without local fields or spin–orbit coupling. The free electrons' damping isn't calculated, but taken as 0.1 eV. The transitions between bands are smeared by 0.1 eV, and their lifetimes, which would smooth peaks and dips, are left out.", "A reflectance is a flat surface's at normal incidence, and the colour is that of its mirror reflection in daylight. They and ε are means over polarisations. The film is free-standing and has that mean ε, and the sunlight is AM1.5G. The sphere is far smaller than the wavelength, and a value for a range is a mean over photon energy. The dip is the lowest clear local minimum from 390 to 750 nm, and its place is only rough."], "caution": "Some of these results are doubtful; see the notes after them.", "values": {"unscreened_plasma_energy_of_free_electrons_eV": null, "lowest_plasmon_eV": null, "interband_onset_eV": null, "reflectance_percent": {"450 nm": 51, "550 nm": 43, "633 nm": 41, "650 nm": 41}, "permittivity_at_633_nm": {"ε1": 11, "ε2": 13}, "dip_in_reflectance": {"wavelength_nm": 660, "reflectance_percent": 41}, "interband_ε2": {"0.5 eV": 26, "0.75 eV": 21, "1 eV": 17, "1.25 eV": 16, "1.5 eV": 14, "2 eV": 13, "3 eV": 26, "5 eV": 6.0}, "colour_CIELAB": {"L*": 72, "a*": 1, "b*": -8, "C*": 8}, "sunlight_absorbed_by_an_opaque_piece_percent": 54, "daylight_through_a_10_nm_film_percent": 28, "absorption_of_a_small_sphere_in_water_um2_per_um3": {"400 to 700 nm": 8.7, "700 to 1350 nm": 4.9}, "mean_interband_ε2_from_800_to_2500_nm": 18}, "structure": {"cell": {"a": 4.717}, "sites": [["Lu", "3c", 0, 0.5, 0.5], ["Al", "1a", 0, 0, 0], ["C", "1b", 0.5, 0.5, 0.5]], "relaxed_in": "r²SCAN", "starting_structure": "a calculated one from the Materials Project"}, "ground_state": {"method": "r²SCAN", "program": "dft", "energy_above_hull_meV_per_atom": 0, "magnetic_order": "none"}, "notes_on_the_results": {"notes": ["In this method it is a semimetal, whose few free carriers depend on how the Fermi level is smeared. Their plasma energy comes out about 1.1 eV, which is too rough to count as a value, and the plasmon gets none either.", "Up to 8 eV, the mean ε₂ of the transitions between bands has local peaks of 26 at 3.0 eV, 8.2 at 4.7 eV and 4.7 at 7.3 eV. It is already over 1 at 0.3 eV, the lowest energy that is looked at, so no onset is given.", "Between 0.5 and 5 eV, a small sphere of it in water absorbs with its most prominent peak at 4.12 eV, where its cross-section for each volume is 87 μm² per μm³ and ε is −3.5 + 5.1i. The sphere's plasmon needs ε₁ near −3.5 and a small ε₂."]}, "run_times": {"this_property": ["r²SCAN single point with independent-particle optics (5 atoms, 9×9×9 k-mesh, 88 bands, k·p interpolation between the k-points): 30 s on 4 vCPUs (Intel Xeon)."]}}